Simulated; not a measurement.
{"material": "TiN(001) on Nb-ended NbB₂(0001) (aluminium diboride structure)", "family": "metal films on ceramics with which they would react", "design": {"metal": "TiN(001)", "substrate": "NbB2(0001):Nb"}, "interface": "TiN(001) on Nb-ended NbB₂(0001) (aluminium diboride structure)", "metal_structure": "rock salt", "model": "A clean film on a clean face, at 0 K. It is strained to a common cell with at least six of its atoms to a layer, and never to a smaller one or a multiple of that, even where the two lattices match, so it usually meets the face at many different sites. The work of adhesion is the work to part them, or twice the metal's surface energy if that is less. The contact angle follows from it by the Young–Dupré equation.", "method": "r²SCAN+rVV10 with PAW at 450 eV, in the DFT code. The learned potential PET-MAD searched for the face's reconstruction and the film's placing, and DFT relaxed the lowest that it found, with the ceramic's lower half held and the film's outer layers rigid. There is no dipole correction. Each material's crystal and surface energy, and an insulator's band edges, were calculated once beforehand, and aren't among this design's timed runs.", "check_against_measurements": {"summary": "This method failed its check. On 45 pairs that would react, changes in the work of adhesion were 1.3 J/m² from those of liquid drops, mostly read at second hand, where 0.45 was allowed and predicting none gives 0.94. Under half of the large changes had the right sign. The drops' works were divided by 0.78, for temperature. A real drop lies on the products of its reaction, while this film lies on the unreacted crystal. The angle was not scored, and the height and any barrier are unchecked.", "properties": {}}, "warnings": ["The film is perfectly ordered, and none of its elements is let gather at a face. Its contact angle is only formal."], "caution": "Some of these results are doubtful; see the notes after them.", "work_of_adhesion_J_per_m2": 3.08, "work_to_part_J_per_m2": 3.08, "work_to_part_before_sides_relax_J_per_m2": 3.91, "work_to_part_by_PET_MAD_J_per_m2": 2.22, "given_back_as_sides_relax_J_per_m2": {"film": 0.52, "ceramic": 0.31}, "contact_angle_degrees": 43, "metal_surface_energy_J_per_m2": 1.78, "ceramic_surface_energy_mean_of_both_faces_J_per_m2": 3.32, "first_layer_above_highest_ceramic_atom_angstrom": 2.19, "first_layer_to_nearest_ceramic_atom": {"N–B": {"least_angstrom": 3.16, "mean_angstrom": 3.91, "film_atoms": 11, "film_atoms_near_the_least": 1, "near_means_within_angstrom": 0.35}, "N–Nb": {"least_angstrom": 2.23, "mean_angstrom": 2.39, "film_atoms": 11, "film_atoms_near_the_least": 11, "near_means_within_angstrom": 0.35}, "Ti–B": {"least_angstrom": 3.94, "mean_angstrom": 4.0, "film_atoms": 11, "film_atoms_near_the_least": 11, "near_means_within_angstrom": 0.35}, "Ti–Nb": {"least_angstrom": 2.57, "mean_angstrom": 2.73, "film_atoms": 11, "film_atoms_near_the_least": 11, "near_means_within_angstrom": 0.35}}, "in_the_top_angstrom_of_a_cell_of_the_bare_face": "1 Nb", "area_angstrom2": 99.9, "film_principal_strains": [0.0375, -0.0198], "angle_as_laid_between_film_shortest_in_plane_bond_and_face_shortest_repeat_degrees": 3.2, "k_mesh": [3, 3, 1], "structure_relaxed_by_PET_MAD": {"cell_angstrom": [[-9.299, 0.0, 0.0], [3.1, -10.738, 0.0], [0.0, 0.0, 27.889]], "elements": ["B", "B", "B", "B", "B", "B", "B", "B", "B", "B", "B", "B", "B", "B", "B", "B", "B", "B", "B", "B", "B", "B", "B", "B", "Nb", "Nb", "Nb", "Nb", "Nb", "Nb", "Nb", "Nb", "Nb", "Nb", "Nb", "Nb", "B", "B", "B", "B", "B", "B", "B", "B", "B", "B", "B", "B", "B", "B", "B", "B", "B", "B", "B", "B", "B", "B", "B", "B", "Nb", "Nb", "Nb", "Nb", "Nb", "Nb", "Nb", "Nb", "Nb", "Nb", "Nb", "Nb", "B", "B", "B", "B", "B", "B", "B", "B", "B", "B", "B", "B", "B", "B", "B", "B", "B", "B", "B", "B", "B", "B", "B", "B", "Nb", "Nb", "Nb", "Nb", "Nb", "Nb", "Nb", "Nb", "Nb", "Nb", "Nb", "Nb", "Ti", "Ti", "Ti", "Ti", "Ti", "Ti", "Ti", "Ti", "Ti", "Ti", "Ti", "N", "N", "N", "N", "N", "N", "N", "N", "N", "N", "N", "Ti", "Ti", "Ti", "Ti", "Ti", "Ti", "Ti", "Ti", "Ti", "Ti", "Ti", "N", "N", "N", "N", "N", "N", "N", "N", "N", "N", "N", "Ti", "Ti", "Ti", "Ti", "Ti", "Ti", "Ti", "Ti", "Ti", "Ti", "Ti", "N", "N", "N", "N", "N", "N", "N", "N", "N", "N", "N", "Ti", "Ti", "Ti", "Ti", "Ti", "Ti", "Ti", "Ti", "Ti", "Ti", "Ti", "N", "N", "N", "N", "N", "N", "N", "N", "N", "N", "N"], "positions_angstrom": [[-4.65, -6.264, 5.5], [-6.2, -3.58, 5.5], [-7.75, -0.895, 5.5], [-1.55, -6.264, 5.5], [-3.1, -3.58, 5.5], [-4.65, -0.895, 5.5], [-3.1, -8.948, 5.5], [1.55, -6.264, 5.5], [-0.0, -3.58, 5.5], [-1.55, -0.895, 5.5], [-0.0, -8.948, 5.5], [-6.2, -8.948, 5.5], [-3.1, -7.159, 5.5], [-4.65, -4.474, 5.5], [-6.199, -1.79, 5.5], [0.0, -7.159, 5.5], [-1.55, -4.474, 5.5], [-3.1, -1.79, 5.5], [-1.55, -9.843, 5.5], [-6.199, -7.159, 5.5], [-7.749, -4.474, 5.5], [0.0, -1.79, 5.5], [1.55, -9.843, 5.5], [-4.65, -9.843, 5.5], [-4.65, -8.054, 7.157], [-6.199, -5.369, 7.157], [-7.749, -2.685, 7.157], [-1.55, -8.054, 7.157], [-3.1, -5.369, 7.157], [-4.65, -2.685, 7.157], [-6.199, -0.0, 7.157], [1.55, -8.054, 7.157], [0.0, -5.369, 7.157], [-1.55, -2.685, 7.157], [-3.1, -0.0, 7.157], [-0.0, -0.0, 7.157], [-4.65, -6.264, 8.788], [-6.199, -3.579, 8.788], [-7.749, -0.895, 8.788], [-1.55, -6.264, 8.788], [-3.1, -3.579, 8.788], [-4.65, -0.895, 8.788], [-3.1, -8.948, 8.788], [1.55, -6.264, 8.788], [0.0, -3.579, 8.788], [-1.55, -0.895, 8.788], [0.0, -8.948, 8.788], [-6.199, -8.948, 8.788], [-3.1, -7.158, 8.788], [-4.65, -4.474, 8.788], [-6.199, -1.79, 8.788], [0.0, -7.158, 8.788], [-1.55, -4.474, 8.788], [-3.1, -1.79, 8.788], [-1.55, -9.843, 8.788], [-6.199, -7.158, 8.788], [-7.749, -4.474, 8.788], [0.0, -1.79, 8.788], [1.55, -9.843, 8.788], [-4.65, -9.843, 8.788], [-4.649, -8.047, 10.484], [-6.226, -5.386, 10.473], [-7.722, -2.682, 10.453], [-1.555, -8.046, 10.48], [-3.122, -5.374, 10.463], [-4.655, -2.692, 10.458], [-6.172, 0.013, 10.472], [1.539, -8.06, 10.478], [-0.014, -5.376, 10.461], [-1.54, -2.679, 10.434], [-3.096, 0.004, 10.456], [0.031, 0.025, 10.454], [-4.71, -6.271, 12.178], [-6.22, -3.604, 12.154], [-7.667, -0.87, 12.135], [-1.588, -6.251, 12.165], [-3.108, -3.571, 12.077], [-4.628, -0.909, 12.157], [-3.076, -8.932, 12.194], [1.48, -6.293, 12.18], [0.036, -3.586, 12.079], [-1.514, -0.854, 12.06], [-0.012, -8.962, 12.173], [-6.194, -8.94, 12.172], [-3.125, -7.144, 12.19], [-4.717, -4.5, 12.122], [-6.165, -1.791, 12.166], [-0.033, -7.158, 12.183], [-1.573, -4.468, 12.106], [-3.097, -1.796, 12.106], [-1.519, -9.84, 12.178], [-6.248, -7.183, 12.185], [-7.776, -4.483, 12.153], [0.078, -1.758, 12.018], [1.57, -9.844, 12.148], [-4.592, -9.823, 12.172], [-4.666, -8.027, 13.758], [-6.389, -5.446, 13.737], [-7.738, -2.621, 13.706], [-1.551, -7.982, 13.792], [-3.21, -5.249, 13.667], [-4.63, -2.804, 13.69], [-6.051, 0.032, 13.784], [1.473, -8.169, 13.771], [-0.129, -5.29, 13.73], [-1.406, -2.588, 13.48], [-3.032, -0.115, 13.7], [0.113, -0.049, 13.659], [-4.936, -14.742, 16.114], [-8.947, -6.761, 16.098], [-6.161, -7.637, 16.132], [-7.191, -10.5, 16.095], [-7.961, -13.661, 16.05], [-8.584, -16.639, 16.122], [-9.912, -9.587, 16.082], [-10.805, -12.379, 16.113], [-2.127, -15.49, 16.12], [-12.693, -8.736, 16.133], [-4.403, -11.631, 16.082], [-3.94, -16.477, 16.052], [-8.008, -8.605, 16.052], [-5.28, -9.651, 15.909], [-6.272, -12.482, 15.103], [-6.79, -15.586, 16.022], [-10.83, -7.754, 16.038], [-8.965, -11.487, 16.002], [-9.7, -14.562, 15.807], [-4.296, -6.786, 15.941], [-11.848, -10.636, 16.038], [-3.288, -13.52, 15.916], [-3.261, -13.54, 18.126], [-4.037, -16.484, 18.19], [-4.338, -6.738, 18.157], [-5.241, -9.68, 18.144], [-6.079, -12.586, 18.271], [-6.882, -15.499, 18.158], [-8.026, -8.666, 18.185], [-8.883, -11.606, 18.138], [-9.704, -14.531, 18.177], [-10.845, -7.712, 18.182], [-11.741, -10.638, 18.17], [-5.056, -14.547, 18.172], [-8.994, -6.725, 18.171], [-6.183, -7.705, 18.182], [-7.068, -10.632, 18.16], [-7.878, -13.553, 18.095], [-8.712, -16.491, 18.167], [-9.877, -9.656, 18.163], [-10.72, -12.58, 18.161], [-2.226, -15.505, 18.172], [-12.691, -8.692, 18.182], [-4.258, -11.615, 18.165], [-5.07, -14.536, 20.277], [-9.015, -6.727, 20.277], [-6.197, -7.703, 20.277], [-7.042, -10.632, 20.277], [-7.888, -13.56, 20.277], [-8.733, -16.489, 20.277], [-9.86, -9.656, 20.277], [-10.706, -12.584, 20.277], [-2.252, -15.512, 20.277], [-12.678, -8.679, 20.277], [-4.224, -11.608, 20.277], [-4.084, -16.489, 20.277], [-8.029, -8.679, 20.277], [-5.211, -9.656, 20.277], [-6.056, -12.584, 20.277], [-6.902, -15.512, 20.277], [-10.847, -7.703, 20.277], [-8.874, -11.608, 20.277], [-9.719, -14.536, 20.277], [-4.365, -6.727, 20.277], [-11.692, -10.632, 20.277], [-3.238, -13.56, 20.277], [-3.238, -13.56, 22.389], [-4.084, -16.489, 22.389], [-4.365, -6.727, 22.389], [-5.211, -9.656, 22.389], [-6.056, -12.584, 22.389], [-6.902, -15.512, 22.389], [-8.029, -8.679, 22.389], [-8.874, -11.608, 22.389], [-9.719, -14.536, 22.389], [-10.847, -7.703, 22.389], [-11.692, -10.632, 22.389], [-5.07, -14.536, 22.389], [-9.015, -6.727, 22.389], [-6.197, -7.703, 22.389], [-7.042, -10.632, 22.389], [-7.888, -13.56, 22.389], [-8.733, -16.489, 22.389], [-9.86, -9.656, 22.389], [-10.706, -12.584, 22.389], [-2.252, -15.512, 22.389], [-12.678, -8.679, 22.389], [-4.224, -11.608, 22.389]]}, "structure_relaxed_by_DFT": {"cell_angstrom": [[-9.299, 0.0, 0.0], [3.1, -10.738, 0.0], [0.0, 0.0, 27.889]], "elements": ["B", "B", "B", "B", "B", "B", "B", "B", "B", "B", "B", "B", "B", "B", "B", "B", "B", "B", "B", "B", "B", "B", "B", "B", "Nb", "Nb", "Nb", "Nb", "Nb", "Nb", "Nb", "Nb", "Nb", "Nb", "Nb", "Nb", "B", "B", "B", "B", "B", "B", "B", "B", "B", "B", "B", "B", "B", "B", "B", "B", "B", "B", "B", "B", "B", "B", "B", "B", "Nb", "Nb", "Nb", "Nb", "Nb", "Nb", "Nb", "Nb", "Nb", "Nb", "Nb", "Nb", "B", "B", "B", "B", "B", "B", "B", "B", "B", "B", "B", "B", "B", "B", "B", "B", "B", "B", "B", "B", "B", "B", "B", "B", "Nb", "Nb", "Nb", "Nb", "Nb", "Nb", "Nb", "Nb", "Nb", "Nb", "Nb", "Nb", "Ti", "Ti", "Ti", "Ti", "Ti", "Ti", "Ti", "Ti", "Ti", "Ti", "Ti", "N", "N", "N", "N", "N", "N", "N", "N", "N", "N", "N", "Ti", "Ti", "Ti", "Ti", "Ti", "Ti", "Ti", "Ti", "Ti", "Ti", "Ti", "N", "N", "N", "N", "N", "N", "N", "N", "N", "N", "N", "Ti", "Ti", "Ti", "Ti", "Ti", "Ti", "Ti", "Ti", "Ti", "Ti", "Ti", "N", "N", "N", "N", "N", "N", "N", "N", "N", "N", "N", "Ti", "Ti", "Ti", "Ti", "Ti", "Ti", "Ti", "Ti", "Ti", "Ti", "Ti", "N", "N", "N", "N", "N", "N", "N", "N", "N", "N", "N"], "positions_angstrom": [[-4.65, -6.264, 5.5], [-6.2, -3.58, 5.5], [-7.75, -0.895, 5.5], [-1.55, -6.264, 5.5], [-3.1, -3.58, 5.5], [-4.65, -0.895, 5.5], [-3.1, -8.948, 5.5], [1.55, -6.264, 5.5], [-0.0, -3.58, 5.5], [-1.55, -0.895, 5.5], [-0.0, -8.948, 5.5], [-6.2, -8.948, 5.5], [-3.1, -7.159, 5.5], [-4.65, -4.474, 5.5], [-6.199, -1.79, 5.5], [0.0, -7.159, 5.5], [-1.55, -4.474, 5.5], [-3.1, -1.79, 5.5], [-1.55, -9.843, 5.5], [-6.199, -7.159, 5.5], [-7.749, -4.474, 5.5], [0.0, -1.79, 5.5], [1.55, -9.843, 5.5], [-4.65, -9.843, 5.5], [-4.65, -8.054, 7.157], [-6.199, -5.369, 7.157], [-7.749, -2.685, 7.157], [-1.55, -8.054, 7.157], [-3.1, -5.369, 7.157], [-4.65, -2.685, 7.157], [-6.199, -0.0, 7.157], [1.55, -8.054, 7.157], [0.0, -5.369, 7.157], [-1.55, -2.685, 7.157], [-3.1, -0.0, 7.157], [0.0, -0.0, 7.157], [-4.65, -6.264, 8.788], [-6.199, -3.579, 8.788], [-7.749, -0.895, 8.788], [-1.55, -6.264, 8.788], [-3.1, -3.579, 8.788], [-4.65, -0.895, 8.788], [-3.1, -8.948, 8.788], [1.55, -6.264, 8.788], [0.0, -3.579, 8.788], [-1.55, -0.895, 8.788], [0.0, -8.948, 8.788], [-6.199, -8.948, 8.788], [-3.1, -7.158, 8.788], [-4.65, -4.474, 8.788], [-6.199, -1.79, 8.788], [0.0, -7.158, 8.788], [-1.55, -4.474, 8.788], [-3.1, -1.79, 8.788], [-1.55, -9.843, 8.788], [-6.199, -7.158, 8.788], [-7.749, -4.474, 8.788], [0.0, -1.79, 8.788], [1.55, -9.843, 8.788], [-4.65, -9.843, 8.788], [-4.651, -8.052, 10.448], [-6.227, -5.385, 10.441], [-7.733, -2.682, 10.438], [-1.555, -8.052, 10.448], [-3.111, -5.373, 10.43], [-4.656, -2.687, 10.427], [-6.188, 0.005, 10.445], [1.54, -8.06, 10.455], [-0.011, -5.372, 10.441], [-1.539, -2.675, 10.414], [-3.093, -0.001, 10.441], [0.03, 0.02, 10.441], [-4.693, -6.262, 12.126], [-6.223, -3.61, 12.114], [-7.686, -0.876, 12.136], [-1.578, -6.255, 12.131], [-3.093, -3.565, 12.042], [-4.639, -0.912, 12.124], [-3.085, -8.935, 12.16], [1.479, -6.294, 12.151], [0.025, -3.568, 12.094], [-1.499, -0.864, 12.068], [-0.014, -8.968, 12.151], [-6.187, -8.938, 12.161], [-3.109, -7.141, 12.145], [-4.707, -4.502, 12.069], [-6.181, -1.798, 12.144], [-0.033, -7.169, 12.154], [-1.556, -4.453, 12.087], [-3.09, -1.801, 12.084], [-1.532, -9.844, 12.145], [-6.244, -7.178, 12.151], [-7.786, -4.485, 12.133], [0.07, -1.757, 12.034], [1.575, -9.852, 12.134], [-4.601, -9.817, 12.17], [-4.638, -7.948, 13.722], [-6.381, -5.442, 13.696], [-7.73, -2.661, 13.761], [-1.571, -8.015, 13.781], [-3.172, -5.232, 13.614], [-4.632, -2.802, 13.613], [-6.063, 0.011, 13.779], [1.477, -8.19, 13.75], [-0.148, -5.312, 13.752], [-1.41, -2.578, 13.531], [-3.052, -0.128, 13.677], [0.132, -0.036, 13.731], [-4.972, -14.925, 16.081], [-9.036, -6.933, 16.079], [-6.252, -7.83, 16.096], [-7.305, -10.659, 16.064], [-7.957, -13.982, 15.987], [-8.698, -16.821, 16.042], [-10.003, -9.722, 16.048], [-10.869, -12.522, 16.04], [-2.128, -15.77, 16.056], [-12.772, -8.892, 16.09], [-4.45, -11.759, 16.067], [-4.015, -16.653, 16.005], [-8.095, -8.766, 16.024], [-5.382, -9.889, 15.961], [-6.27, -12.578, 15.189], [-6.853, -15.756, 15.99], [-10.91, -7.906, 16.011], [-9.054, -11.632, 15.943], [-9.731, -14.777, 15.815], [-4.396, -7.011, 15.995], [-11.909, -10.778, 15.995], [-3.403, -13.657, 15.896], [-3.32, -13.716, 18.064], [-4.104, -16.662, 18.148], [-4.417, -6.931, 18.151], [-5.319, -9.862, 18.116], [-6.158, -12.77, 18.229], [-6.939, -15.706, 18.122], [-8.103, -8.83, 18.155], [-8.971, -11.775, 18.08], [-9.766, -14.725, 18.109], [-10.919, -7.887, 18.148], [-11.814, -10.804, 18.126], [-5.122, -14.722, 18.132], [-9.069, -6.904, 18.137], [-6.259, -7.888, 18.14], [-7.147, -10.817, 18.119], [-7.946, -13.735, 18.064], [-8.784, -16.678, 18.123], [-9.955, -9.827, 18.128], [-10.788, -12.763, 18.1], [-2.291, -15.682, 18.122], [-12.768, -8.867, 18.139], [-4.338, -11.797, 18.123], [-5.143, -14.716, 20.235], [-9.088, -6.907, 20.235], [-6.27, -7.883, 20.235], [-7.116, -10.812, 20.235], [-7.961, -13.74, 20.235], [-8.806, -16.669, 20.235], [-9.934, -9.836, 20.235], [-10.779, -12.764, 20.235], [-2.325, -15.693, 20.235], [-12.751, -8.86, 20.235], [-4.298, -11.788, 20.235], [-4.157, -16.669, 20.235], [-8.102, -8.86, 20.235], [-5.284, -9.836, 20.235], [-6.129, -12.764, 20.235], [-6.975, -15.693, 20.235], [-10.92, -7.883, 20.235], [-8.947, -11.788, 20.235], [-9.793, -14.716, 20.235], [-4.439, -6.907, 20.235], [-11.765, -10.812, 20.235], [-3.311, -13.74, 20.235], [-3.311, -13.74, 22.348], [-4.157, -16.669, 22.348], [-4.439, -6.907, 22.348], [-5.284, -9.836, 22.348], [-6.129, -12.764, 22.348], [-6.975, -15.693, 22.348], [-8.102, -8.86, 22.348], [-8.947, -11.788, 22.348], [-9.793, -14.716, 22.348], [-10.92, -7.883, 22.348], [-11.765, -10.812, 22.348], [-5.143, -14.716, 22.348], [-9.088, -6.907, 22.348], [-6.27, -7.883, 22.348], [-7.116, -10.812, 22.348], [-7.961, -13.74, 22.348], [-8.806, -16.669, 22.348], [-9.934, -9.836, 22.348], [-10.779, -12.764, 22.348], [-2.325, -15.693, 22.348], [-12.751, -8.86, 22.348], [-4.298, -11.788, 22.348]]}, "notes_on_the_results": {"warnings": ["The first layer has been pulled out of shape. For 1 of its 11 N, the nearest atom of the film's other layers is 3.05 Å away, against 2.11 Å as it was laid. Parting the film just behind that layer wasn't calculated.", "By PET-MAD's energies of known phases, these two would react, by 0.05 eV an atom. This is their contact before any new phase has grown."]}, "run_times": ["search of a film's placings with PET-MAD (196 atoms): 135 s on 16 vCPUs (Intel Xeon).", "r²SCAN+rVV10 relaxation of a slab, 5 runs (88 to 196 atoms): 51 to 1,270 s each on 16 vCPUs (AMD EPYC, Intel Xeon)."]}